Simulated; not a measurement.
{"formula": "CuCr3(PO4)4", "space_group": "Pm", "property": "band gap and magnetic moments under pressure", "method": {"name": "r²SCAN+U (U = 1 eV on Cr), from cells of slightly less and more volume with the shape and atoms relaxed, at 0 K", "program": "dft", "known_error": "In our tests of r²SCAN on nine mostly stiff crystals without moments, the gap's dE/d ln V was on average 1.0 eV from the measured one and its dE/dP 7 meV per GPa, though a soft crystal's error per GPa can be many times that, and those tests say nothing of a magnet's slopes."}, "notes": ["The remaining notes are on the crystal's structure and ground state.", "r²SCAN binds monovalent Cu in oxides too weakly against divalent Cu and the metal, by about 0.1 eV for each Cu atom in our test against measurement. So it makes Cu₂O unstable against CuO and Cu, though the real one is stable.", "r²SCAN+U can choose the wrong magnetic order, or give one to a crystal that really has none."], "caution": "The crystal's structure or ground state is in some doubt; see the notes after the results.", "structure": {"cell": {"a": 4.689, "b": 5.628, "c": 9.693, "beta": 90.45}, "sites": [["Cu", "1a", -0.0637, 0, 0.0265], ["Cr", "1a", 0.3207, 0, 0.5295], ["Cr", "1b", 0.4288, 0.5, 0.0697], ["Cr", "1b", 0.8196, 0.5, 0.5683], ["P", "1a", 0.4801, 0, 0.2101], ["P", "1a", 0.7611, 0, 0.7131], ["P", "1b", 0.2545, 0.5, 0.3853], ["P", "1b", 0.9943, 0.5, 0.8884], ["O", "1a", 0.0781, 0, 0.6875], ["O", "1a", 0.1598, 0, 0.1898], ["O", "1a", 0.5475, 0, 0.3633], ["O", "1a", 0.6968, 0, 0.8648], ["O", "1b", 0.0512, 0.5, 0.7354], ["O", "1b", 0.1879, 0.5, 0.2328], ["O", "1b", 0.5724, 0.5, 0.4099], ["O", "1b", 0.6777, 0.5, 0.9148], ["O", "2c", 0.1021, 0.2891, 0.4632], ["O", "2c", 0.1549, 0.2906, 0.9636], ["O", "2c", 0.6293, 0.215, 0.1369], ["O", "2c", 0.6055, 0.2106, 0.6344]], "relaxed_in": "r²SCAN+U (U = 1 eV on Cr)", "starting_structure": "a calculated one from the Alexandria database"}, "values": {"gap_slope_with_pressure_meV_per_GPa": -18.9, "gap_slope_with_log_volume_eV": 1.58, "least_direct_gap_slope_with_log_volume_eV": 1.58, "log_moment_slope_with_log_volume": -0.05, "hydrostatic_bulk_modulus_GPa": 83.9}, "ground_state": {"method": "r²SCAN+U", "program": "dft", "energy_above_hull_meV_per_atom": 41, "band_gap_eV": 0.07, "magnetic_order": "ferrimagnetic", "kind_of_order_is_decided_in_this_method": false}, "notes_on_the_results": {"notes": ["With 1% less and more volume (steps of 0.01 in ln V), and the shape and atoms relaxed, in the same magnetic order, the pressure changes by +0.86 and −0.82 GPa, which is a bulk modulus of 83.9 GPa. Each 1% of volume changes a by 0.32%, b by 0.37% and c by 0.31%, and the angles too.", "The r²SCAN+U gap changes by −15 meV when squeezed and by +17 meV when stretched, so dE/d ln V is 1.58 eV and dE/dP is −18.9 meV per GPa.", "The gap stays direct, so the least direct gap has nearly the same slope.", "The integral of the spin density's size, which is 0.45 μB per atom, changes by +0.05% when squeezed and by −0.06% when stretched, so d ln m/d ln V is −0.05. The net moment doesn't change.", "The remaining notes are on the crystal's structure and ground state.", "The magnetic order is undecided, since the lowest states are too close to rank with confidence.", "The crystal has moments on Cu, which has no U, and in our tests on such compounds so narrow a gap in r²SCAN+U was typically a seventh of HSE06's."]}, "run_times": {"this_property": ["r²SCAN+U relaxation in a fixed cell, 7 runs (24 atoms, 378 k-points, spin-polarised): from 98 s (1 step) to 4.3 min (6 steps) on 16 vCPUs (AMD EPYC), summing to 22 min.", "r²SCAN+U single point with band energies, 3 runs (24 atoms, 378 k-points, spin-polarised): from 1.9 min to 2.9 min (both of those: bands at 258 k-points) on 16 vCPUs, summing to 6.9 min.", "Together these used 7.7 vCPU-hours."]}}